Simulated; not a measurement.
{"fragment": "TiBr4", "formula": "TiBr4", "covered_by": "Ti*, 24 in the cell, or 17.6 a nm²", "face": "C54-TiSi₂(111)", "about": "Part of a network of reactions for the thermal atomic layer deposition of TiSi2 on itself. The slab was cut from the crystal at rev-vdW-DF2's lattice (a = 4.805, b = 8.267, c = 8.541 Å), and is 6.9 Å thick, with its lowest 42% of atoms held and Si outermost. In rev-vdW-DF2 it had the lowest surface energy of 26 endings of 9 low-index faces that aren't polar, each in its smallest cell, at chemical potentials midway between those of the film's equilibria with its two neighbouring solids. In rev-vdW-DF2's tests of this slab with Cl, CO and an adatom, a finer k-mesh than the energies' moved an energy of adsorption by up to 0.01 eV (1.1%), a wider cell (where the site was the same) by 0.006 eV (0.5%), and more held layers by 0.04 eV (3.5%), where the percentages are of those energies' mean size. The film is taken to be this form of the crystal, though it may grow in another, or be amorphous.", "method": "Plane-wave PAW DFT in our DFT code. rev-vdW-DF2 made the structures and vibrations, from starts that learned potentials proposed, and r²SCAN+rVV10, optB88-vdW and RPBE are single points on those structures. optB88-vdW is close kin to rev-vdW-DF2, so their agreement shows little. RPBE has no dispersion, so it binds large fragments too weakly, to the slab and to each other. A star marks what is adsorbed. Energies are electronic, with no zero-point energy unless they say so. PET-MAD ran with D3 dispersion. The slab is Ti24Si48, with its lowest 30 atoms held, in a cell of 1.36 nm² by 25 Å, with a dipole correction. Its k-mesh is 2×2 shifted for structures and 3×3 for energies, which are extrapolated from a Gaussian smearing of 0.2 eV. Each energy had a search for lower electronic states. rev-vdW-DF2's also tested for a magnet, and the other methods have spin only where it found one. In a bond or a structure the slab's atoms are marked (s) and the layer's (l), and z is from the slab's highest atom under the layer alone. Atoms count as bonded within 1.22 times the sum of their covalent radii plus 0.1 Å, and hollows of different stacking aren't told apart. Wavenumbers are with the slab held still, so by the reduced mass the stretch of a bond to one of its atoms is too low, by up to about half where that atom is much the lighter. The layer is held still too, so the stretch of a heavy atom's bond to one of its light atoms can be several times too low. The layer serves as the surface. Its atoms stay near their places in the lowest arrangement found in which all touch the slab, and none of the slab's moves by over about 1.8 Å. Each energy is taken against that layer alone. Whatever the equation names is added to the whole layer. Whether such a layer would form, or last at a process's temperature, isn't tested here.", "the_layer_alone_in_rev-vdW-DF2": {"copies_by_their_bonds": {"Ti to 2 Si": 6, "Ti to 1 Si": 6, "Ti to 4 Si and 2 Ti": 6, "Ti to 3 Si and 1 Ti": 6}, "contacts_of_bonding_length_between_copies": {"Ti–Ti": 78}, "it_rebuilds_the_face": "It moves atoms of the slab by up to about 0.9 Å."}, "known_errors": ["Against 9 binding energies of H, O and small molecules on Ru, Rh and Ir, derived from measurements, the mean absolute error was 0.33 eV (29% of the mean size) in rev-vdW-DF2, 0.49 (43%) in r²SCAN+rVV10, 0.33 (29%) in optB88-vdW and 0.29 (25%) in RPBE. In rev-vdW-DF2, all of them were too strong. RPBE's error is mostly that of NH₃ and two alkanes, which it binds too weakly or not at all. In rev-vdW-DF2, 7 differences between them of over 0.2 eV (0.61 on average) were 25% off, and 100% had the right sign. So rev-vdW-DF2 missed our pass mark (0.2 eV and 25%, with differences under 50% off and 85% right in sign). Trends between faces are barely tested. No measured case had a halogen, a precursor or a large ligand, or was on Mo or a compound.", "In all 26 whole reactions that were checked against tabulated enthalpies (of metal halides, carbonyls and RuO₄), all four methods put the way from the gaseous precursor to the film too far uphill, by a mean 1.6 to 1.9 eV a molecule (47% to 57% of the mean size). Their spread doesn't show this error, and how it's shared among the steps is unknown.", "That check is of clean faces. Among spectators only two values were checked, water's binding among O on Ru and CO's barrier to burning among O on Rh (with 0.44 of a layer, against the measured 0.5), and the mean absolute error was 0.18 eV (20% of the mean size) in rev-vdW-DF2, 0.33 (37%) in r²SCAN+rVV10, 0.18 (21%) in optB88-vdW and 0.27 (30%) in RPBE. These are too few for a pass.", "A lower arrangement may exist. A fragment that is no step's reactant has seldom had such a start.", "Of 161 random states and tops on covered faces, a search twice as long from another seed found one lower by over 0.1 eV for 29 (18%), by 1.12 eV at most, and only a higher one for 25. It found one for 1 of the 2 that had none.", "In 14 random cases with no spin in the narrower cells, VASP's r²SCAN+rVV10 gave the saddles' heights over their two ends within 0.008 eV of this program's on average (1.0% of their mean size), and 0.04 eV at worst."], "search": "The learned potential PET-MAD relaxed 112 starts, and then 96 changes to the lowest. The starts brought the free molecule down onto the layer, and as that could bond its centre to the surface, 72 more were docked. Another learned potential relaxed the lowest again, with more starts. DFT relaxed 4 of the proposed structures.", "reaction": "TiBr4(g) → TiBr4*", "its_energy_eV": {"covered": {"rev-vdW-DF2": -6.0, "r²SCAN+rVV10": -6.29, "optB88-vdW": -6.0, "RPBE": -4.17, "range": "2.12 eV, 38% of their mean size (0.29 eV without RPBE)", "signs": "agree"}}, "in_rev-vdW-DF2": {"bonded": "Ti to 6 Ti; Br to 2 Ti (×2); Br to 1 Ti; Br to 4 Ti", "bonds_to_the_slab_Å": {"Ti1–Ti(l)": [2.69, 2.9, 2.93, 3.04, 3.26, 3.36], "Br2–Ti(l)": [2.66, 2.73], "Br3–Ti(l)": [2.6, 2.68], "Br4–Ti(l)": [2.52], "Br5–Ti(l)": [2.72, 2.77, 2.84, 2.89]}, "own_bonds_Å": {"Ti1–Br2": 2.7, "Ti1–Br3": 2.67, "Ti1–Br4": 2.67, "Ti1–Br5": 2.81}, "bader_charge_e": -2.05, "bader_charges_e": {"Ti1": 0.79, "Br2": -0.72, "Br3": -0.7, "Br4": -0.67, "Br5": -0.76}, "work_function_eV": {"the_layer_alone": 3.52, "with_it": 3.86}, "moment_of_the_cell_μB": {"the_layer_alone": 4.54, "with_it": 1.03}, "wavenumbers_cm-1": "48 60 69 77 92 95 101 109 116 133 136 143 170 207 217", "structure_Å": "Ti1 0.00 0.00 3.39; Br2 1.55 2.05 4.19; Br3 -1.06 -2.30 4.23; Br4 -1.89 1.08 4.95; Br5 2.40 -1.38 3.83; Ti(l) 0.85 1.85 1.64; Ti(l) -2.11 -2.07 1.78; Ti(l) 0.68 -3.05 2.46; Ti(l) -2.64 0.96 2.54; Ti(l) -1.07 0.19 0.55; Ti(l) 1.69 -0.74 1.15; Ti(l) 3.41 0.99 2.50; Ti(l) 3.82 -2.17 1.65"}, "notes": ["So that value says nothing of the layer's effect, and isn't given."], "doubts": ["Some of these results are doubtful; see the notes after them."], "notes_on_the_results": {"doubts": ["TiBr4* had the program's warning on its electronic state: changed order.", "On PET-MAD 86 of 112 starts of TiBr4* broke up, so it may split as it lands. Its state is only the lowest that stayed whole."]}, "run_times": ["a search for a fragment's layers with the learned potential PET-MAD (104 atoms): 3,936 s on 16 vCPUs (AMD EPYC).", "anneals by molecular dynamics, and relaxations with a learned potential, and not DFT (96 atoms): 111 s on one shared H100.", "relaxations with a learned potential, and not DFT, 2 runs (96 to 101 atoms): 1 to 25 s each on one shared H100.", "rev-vdW-DF2 relaxation of a slab in our DFT code, 9 runs (96 to 101 atoms): 233 to 1,310 s each on 16 vCPUs (AMD EPYC, Intel Xeon).", "rev-vdW-DF2 single point on a slab in our DFT code, with a search for lower electronic states, 3 runs (96 atoms): 204 to 1,617 s each on 16 vCPUs (AMD EPYC, Intel Xeon).", "a search for a fragment's poses with the learned potential PET-MAD (101 atoms): 1,106 s on 16 vCPUs (Intel Xeon).", "r²SCAN+rVV10 single point on a slab in our DFT code, with a search for lower electronic states (96 atoms): 794 s on 16 vCPUs (Intel Xeon).", "optB88-vdW single point on a slab in our DFT code, with a search for lower electronic states (96 atoms): 272 s on 16 vCPUs (AMD EPYC).", "RPBE single point on a slab in our DFT code, with a search for lower electronic states (96 atoms): 392 s on 16 vCPUs (Intel Xeon).", "rev-vdW-DF2 single point on a slab in our DFT code, with a search for lower electronic states (101 atoms): 373 s on 32 vCPUs (AMD EPYC).", "rev-vdW-DF2 force constants of an adsorbate by finite differences in our DFT code (101 atoms): 1,149 s on 16 vCPUs (AMD EPYC).", "r²SCAN+rVV10 single point on a slab in our DFT code, with a search for lower electronic states (101 atoms): 514 s on 32 vCPUs (AMD EPYC).", "optB88-vdW single point on a slab in our DFT code, with a search for lower electronic states (101 atoms): 475 s on 32 vCPUs (Intel Xeon).", "RPBE single point on a slab in our DFT code, with a search for lower electronic states (101 atoms): 283 s on 32 vCPUs (AMD EPYC)."]}